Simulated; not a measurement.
{"formula": "Ba3MgTa2O9", "space_group": "P-3m1", "property": "relaxed structure and ground state", "method": {"name": "r²SCAN+D3", "program": "dft", "in_general": "The crystal is relaxed with density functional theory in a plane-wave PAW code, using r²SCAN+D3, with spin. That is r²SCAN, a meta-GGA functional, with the D3(BJ) correction for dispersion forces. DFT starts from a learned potential's guess (PET-MAD or PET-OMat) where that lies near the starting structure, and from the starting structure too where the guess goes far. A few collinear magnetic orders are tried wherever a moment survives, and the relaxation keeps the starting symmetry unless such an order lowers it. All this is at 0 K, for perfectly ordered crystals, without zero-point energy, spin–orbit coupling or a Hubbard U. D3 adds an attraction between pairs of atoms, whose strength goes by their elements and their numbers of neighbours. It is used with Becke–Johnson damping and without its three-body term. D4 has one, but its pair terms differ too, since they depend on charges and have other fitted numbers. In the binding between layers, chains or molecules, that difference outweighed the triples in about half of 38 crystals that we compared. For some elements the pairs' strength can change abruptly with the number of neighbours, which put steps of up to 75 meV per atom in the energies of their measured crystals as we scaled the cells. Such steps turned up with Cr, Mn, Fe, Co, Ni, Ge, Mo, Tc, Ru, Pd, In, Sn, W, Re, Tl and Pb, though seldom with some of them."}, "structure": {"cell": {"a": 5.762, "c": 7.08}, "sites": [["Ba", "1a", 0, 0, 0], ["Ba", "2d", "1/3", "2/3", 0.3365], ["Mg", "1b", 0, 0, 0.5], ["Ta", "2d", "1/3", "2/3", 0.8228], ["O", "3e", 0.5, 0, 0], ["O", "6i", 0.1716, 0.8284, 0.6748]], "relaxed_in": "r²SCAN+D3", "starting_structure": "a measured one from the Crystallography Open Database", "before_relaxation": {"space_group": "P-3m1", "cell": {"a": 5.774, "c": 7.094}, "sites": [["Ba", "1a", 0, 0, 0], ["Ba", "2d", "1/3", "2/3", 0.335], ["Mg", "1b", 0, 0, 0.5], ["Ta", "2d", "1/3", "2/3", 0.8224], ["O", "3e", 0.5, 0, 0], ["O", "6i", 0.1708, 0.8292, 0.6748]]}}, "values": {"volume_Å3_per_atom": 13.57, "density_g_per_cm3": 7.69, "formation_energy_eV_per_atom": -3.358, "band_gap_eV": 3.9, "least_direct_gap_eV": 4.07, "magnetic_order": "none"}, "measured": ["Measured at an unlisted temperature: a = 5.774 Å and c = 7.094 Å (Lufaso, Chemistry of Materials, 2004; COD 4000400). The relaxed volume is 0.6% smaller. In the measured cell, the relaxed fractional coordinates put every atom within 0.02 Å of its measured place."], "notes_on_the_results": {"notes": ["Relaxed Ba₃MgTa₂O₉: space group P-3m1, 15 atoms in the primitive cell, 13.57 Å³ per atom, 7.69 g/cm³", "Neighbours: Ba1 has 12 O (6 at 2.87 and 6 at 2.88 Å) [BaO₁₂ cuboctahedron]. Ba2 has 12 O (6 at 2.88, 3 at 2.89 and 3 at 2.91 Å) [BaO₁₂ cuboctahedron]. Mg has 6 O at 2.11 Å [MgO₆ octahedron]. Ta has 6 O (3 at 1.92 and 3 at 2.08 Å) [TaO₆ octahedron]. O1 has 2 Ta at 2.08 Å (180° apart) and 4 Ba (2 at 2.88 and 2 at 2.91 Å). O2 has 1 Ta at 1.92 Å, 1 Mg at 2.11 Å and 4 Ba (1 at 2.87, 2 at 2.88 and 1 at 2.89 Å). The shortest Ba–Ta distance is 3.44 Å and Ba–Mg 3.52 Å.", "Formation energy: −3.358 eV per atom, from bcc Ba (space group Im-3m), hcp Mg (space group P6_3/mmc), bcc Ta (space group Im-3m) and O₂ molecules.", "Magnetism: no moments survive from a start with parallel spins.", "Band gap (r²SCAN+D3): 3.90 eV, indirect, from A to Γ. The least direct gap is 4.07 eV, at Γ."]}, "run_times": {"this_calculation": ["r²SCAN+D3 single point, 2 runs (15 atoms): 9 s (243 k-points) and 15 s (4×4×4 k-mesh, spin-polarised) on 4 vCPUs (AMD EPYC).", "r²SCAN+D3 relaxation (15 atoms, 4×4×4 k-mesh, 8 steps): 26 s on 4 vCPUs (AMD EPYC).", "r²SCAN+D3 single point with band energies, 2 runs (15 atoms, 4×4×4 k-mesh): 5 s (bands at 7 k-points) and 9 s (bands at 39 k-points) on 4 vCPUs (AMD EPYC).", "s-dftd3, D3 dispersion energies at several volumes (15 atoms): 1 s on 4 vCPUs (AMD EPYC).", "Together these used 4.3 vCPU-minutes."]}}